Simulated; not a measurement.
{"formula": "Au2Sn2Sb", "space_group": "Cc", "property": "Mössbauer parameters", "of": {"nucleus": "121Sb"}, "method": {"name": "r²SCAN+rVV10", "program": "dft", "known_error": "In our tests its isomer shifts missed 16 measured ones by 0.5 mm/s on average, and its quadrupole couplings missed 83 measured ones of various elements, three of them Sb's, by 10% in the median."}, "notes": ["The parameters are for atoms at rest. Velocities are for the γ ray of 37.13 keV. The coupling is eQVzz, for the ground level's tabulated quadrupole moment Q of −543 mb (Stone, IAEA, INDC(NDS)-0833, 2021).", "The isomer shift is against InSb, from the density at the nucleus by a straight line that is fitted to the measured shifts of 16 sites. In our tests that line put InSb itself at +0.47 mm/s, and not at zero. How well it ranks similar crystals hasn't been tested.", "Spin–orbit coupling is left out, which can move the gradients at and beside Au, Sn and Sb. In our tests it moved some heavy elements' by next to nothing, and Bi's in Bi₂Se₃ by over half."], "values": {"sites": {"Sb": {"isomer_shift_mm_per_s": -2.18, "quadrupole_coupling_mm_per_s": 3.77, "Vzz_1e21_V_per_m2": -8.59, "asymmetry": 0.72, "Vzz_axis": "at 51° to its shortest bond (to Au)"}}}, "structure": {"cell": {"a": 11.238, "b": 7.472, "c": 6.881, "beta": 121.25}, "sites": [["Au", "4a", 0, 0.2417, 0], ["Au", "4a", 0.1757, 0.2542, 0.7851], ["Sn", "4a", 0.0796, 0.4255, 0.3864], ["Sn", "4a", 0.4174, 0.4241, 0.0745], ["Sb", "4a", 0.2623, 0.0688, 0.2065]], "relaxed_in": "r²SCAN+rVV10", "starting_structure": "a calculated one from the Alexandria database"}, "ground_state": {"method": "r²SCAN+rVV10", "program": "dft", "energy_above_hull_meV_per_atom": 94, "magnetic_order": "none"}, "notes_on_the_results": {"notes": ["By Löwdin's projections, Sb's valence shell holds 1.83 s and 3.35 p electrons, of which the p orbital along the axis of Vzz holds 1.17 electrons, and the two across it 1.09 each on average. These counts move charge from anions to cations, so they compare only between sites with like neighbours, and to about 0.03 electron. In our tests an imbalance of under 0.2 electron followed the gradient poorly. In a few test crystals an s electron was worth about −19 mm/s of shift, and a p electron +1."]}, "run_times": {"this_property": ["r²SCAN+rVV10 single point with electric field gradients, 2 runs (10 atoms): 2.0 min (825 k-points) and 2.0 min (1,584 k-points) on 16 vCPUs (Intel Xeon).", "r²SCAN+rVV10 single point (10 atoms, 392 k-points): 61 s on 16 vCPUs (Intel Xeon).", "Together these used 81 vCPU-minutes."]}}